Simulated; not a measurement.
{"formula": "Rb3Ce2US6", "space_group": "C2/m", "property": "altermagnetism and spin splitting", "method": {"name": "r²SCAN+rVV10", "program": "dft", "known_error": "Its classing of a given order agreed with a second analysis for all 137 antiferromagnets in our tests, so it is as sure as the calculated order and structure."}, "notes": ["These values belong to the calculated collinear order, which may well not be the real one, and another order would have others.", "The values leave out spin–orbit coupling.", "The remaining notes are on the crystal's structure and ground state.", "r²SCAN leaves the 4f electron of trivalent Ce at the Fermi level, which can make an insulator a metal. A partly filled 4f shell has several states in r²SCAN, and a calculation can end in one that is up to 0.1 eV per atom above the lowest.", "A partly filled 5f shell has several states in r²SCAN, and a calculation can end in one that is up to 0.1 eV per atom above the lowest, with another gap and another ranking of the magnetic orders.", "The moments on uranium are the spins alone, without the orbital moment, which opposes the spin and is usually as large or larger. The real moments on uranium, and their order, may be quite different, or they may vanish.", "r²SCAN puts the filled 5f levels of uranium too high and the empty ones too low, so the real gap may be much wider than r²SCAN's.", "With spin–orbit coupling a gap in r²SCAN+rVV10 is usually too narrow, so it needn't be nearer the real one than the gap without.", "r²SCAN+rVV10 can choose the wrong magnetic order, or give one to a crystal that really has none."], "caution": "The crystal's structure or ground state is in some doubt; see the notes after the results.", "values": {"is_altermagnet": false, "largest_spin_moment_within_a_sphere_μB": 2.56}, "structure": {"cell": {"a": 7.311, "b": 12.663, "c": 7.984, "beta": 107.79}, "sites": [["Rb", "2a", 0, 0, 0], ["Rb", "4g", 0, 0.3322, 0], ["Ce", "4h", 0, 0.1667, 0.5], ["U", "2d", 0, 0.5, 0.5], ["S", "4i", 0.237, 0, 0.6991], ["S", "8j", 0.2306, 0.3355, 0.6985]], "relaxed_in": "r²SCAN+rVV10", "starting_structure": "a calculated one from the Alexandria database"}, "ground_state": {"method": "r²SCAN+rVV10", "program": "dft", "energy_above_hull_meV_per_atom": 0, "magnetic_order": "antiferromagnetic", "kind_of_order_is_decided_in_this_method": false}, "notes_on_the_results": {"notes": ["In the calculated order, U spins are opposed in 2/3 of the U–U pairs at 7.31 Å and in none at 7.98 Å. In the calculated order, Ce spins are opposed in 2/3 of the Ce–Ce pairs at 4.22 Å. The real crystal's pattern can be another.", "It isn't an altermagnet, since a translation takes one spin's atoms to the other's, which makes the two spins' bands the same at every k-point. None of the orders that were searched is one.", "The remaining notes are on the crystal's structure and ground state.", "The magnetic order is undecided, since the lowest states are too close to rank with confidence."]}}